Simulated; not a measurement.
{"formula": "Ba2In2Sb2P", "space_group": "P-1", "property": "relaxed structure and formation energy", "method": {"name": "r²SCAN+rVV10", "program": "dft"}, "notes": ["DFT took every step of the relaxation. No distortion of lower symmetry was looked for, except any that an order of spins or orbitals brings, so the crystal may be unstable against one.", "The values with spin–orbit coupling rest on a further run, with no atom moved. All the others leave it out.", "The hull is built from a list of measured and predicted phases of these elements, in the same method. Most of those were relaxed by a learned potential and then loosely by DFT, which in a few left the potential's cell as it was.", "The states at the Fermi level are averaged over about 0.1 eV.", "The formation energy is relative to bcc Ba, fcc In, rhombohedral Sb and black P (measured enthalpies usually start from red P or else from white P, which lies higher).", "Our list of phases has no other structure of this formula, so none was compared."], "caution": "Some of these results are doubtful; see the notes after them.", "structure": {"cell": {"a": 4.314, "b": 6.784, "c": 8.418, "alpha": 109.75, "beta": 91.2, "gamma": 107.04}, "sites": [["Ba", "2i", 0.4836, 0.9889, 0.7272], ["In", "2i", 0.2282, 0.4264, 0.1079], ["Sb", "2i", 0.1645, 0.4202, 0.6174], ["P", "1a", 0, 0, 0]], "relaxed_in": "r²SCAN+rVV10", "before_relaxation": {"source": "a calculated one from the Alexandria database", "space_group": "P-1", "cell": {"a": 4.309, "b": 6.93, "c": 8.664, "alpha": 110.29, "beta": 90.03, "gamma": 107.87}, "sites": [["Ba", "2i", 0.4946, 0.9912, 0.7325], ["In", "2i", 0.2159, 0.4272, 0.1112], ["Sb", "2i", 0.2003, 0.4249, 0.606], ["P", "1a", 0, 0, 0]]}}, "values": {"formation_energy_eV_per_atom": -0.769, "energy_above_hull_meV_per_atom": 115, "cohesive_energy_eV_per_atom": 3.47, "band_gap_eV": 0.0, "states_at_fermi_level_per_eV_per_atom": 0.22, "unenhanced_sommerfeld_coefficient_mJ_per_K2_per_mol_of_atoms": 0.51, "density_g_per_cm3": 5.88, "volume_Å3_per_atom": 31.39, "magnetic_order": "none", "formation_energy_with_spin_orbit_eV_per_atom": -0.771, "band_gap_with_spin_orbit_eV": 0.0, "states_at_fermi_level_with_spin_orbit_per_eV_per_atom": 0.22, "dimensions_of_bonding": 3, "is_polar": false, "nearest_neighbours_Å": {"In–P": 2.58, "In–Sb": 2.98, "Ba–P": 3.13}, "neighbours": {"Ba": "2 P at 3.13 Å (87° apart), 5 Sb at 3.47 to 3.95 Å, 1 In at 3.54 Å and 1 Ba at 3.88 Å", "In": "1 P at 2.58 Å, 2 Sb at 2.98 and 3.13 Å and 2 In at 3.14 and 3.23 Å", "Sb": "2 In at 2.98 and 3.13 Å, 1 Sb at 3.05 Å and 5 Ba at 3.47 to 3.95 Å [1 more Sb at 3.65 Å]", "P": "2 In at 2.58 Å (180° apart) and 4 Ba at 3.13 Å [PIn₂Ba₄ octahedron]"}, "lowest_mixture_of_other_formulas": [{"formula": "Ba5In4Sb6", "space_group": "Pmmn", "share_of_atoms": 0.357, "formation_energy_eV_per_atom": -0.953, "structure_is_from": "the Materials Project"}, {"formula": "Ba5In2Sb6", "space_group": "Pbam", "share_of_atoms": 0.309, "formation_energy_eV_per_atom": -1.052, "structure_is_from": "the Materials Project"}, {"formula": "Ba2In5P5", "space_group": "Pnma", "share_of_atoms": 0.286, "formation_energy_eV_per_atom": -0.704, "structure_is_from": "the Materials Project"}, {"formula": "InP", "space_group": "F-43m", "share_of_atoms": 0.048, "formation_energy_eV_per_atom": -0.353, "structure_is_from": "the Materials Project"}], "energy_above_that_mixture_meV_per_atom": 115}, "notes_on_the_results": {"notes": ["Started from a learned potential's guess instead, DFT relaxes the crystal into another form, which isn't clearly lower.", "No moments survive from a start with parallel spins."], "on_the_method": {"known_error": "On compounds with a large volume per atom in our tests, it missed measured formation enthalpies by 0.06 eV per atom and volumes by 1.7% on average. Its competing phases and elements may have used any of our builds. Put on one zero, their energies agreed within 0.13 meV per atom in nine of ten, but about one magnetic run in fifty ended in another state."}}, "run_times": {"relaxation_and_ground_state": ["The learned potential PET-MAD, first guess at the structure, which DFT may not use (7 atoms): 18 s on 4 vCPUs (AMD EPYC).", "r²SCAN+rVV10 single point, 2 runs (7 atoms, 48 k-points, spin-polarised): 17 s each on 4 vCPUs (AMD EPYC).", "r²SCAN+rVV10 single point, 5 runs (7 atoms): from 6 s (160 k-points, light settings) to 15 s (420 k-points) on 16 vCPUs, summing to 53 s.", "r²SCAN+rVV10 relaxation, 6 runs (7 atoms): from 13 s (80 k-points, 7 steps) to 45 s (420 k-points, 7 steps) on 16 vCPUs, summing to 2.8 min.", "r²SCAN+rVV10 single point with band energies (7 atoms, 240 k-points, bands at 574 k-points): 36 s on 16 vCPUs (Intel Xeon).", "r²SCAN+rVV10 single point with density of states (7 atoms, 105 k-points, 840-point k-mesh for the density of states): 11 s on 16 vCPUs (AMD EPYC).", "r²SCAN+rVV10+SOC single point with density of states (7 atoms, 105 k-points, 840-point k-mesh for the density of states): 35 s on 16 vCPUs (AMD EPYC).", "Together these used 85 vCPU-minutes."]}}